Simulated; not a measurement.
{"formula": "RbAgBaBr4", "space_group": "P2_1/m", "property": "relaxed structure and formation energy", "method": {"name": "r²SCAN+rVV10", "program": "dft"}, "notes": ["A learned potential took the relaxation's first steps, and DFT finished it. No distortion of lower symmetry was looked for, except any that an order of spins or orbitals brings, so the crystal may be unstable against one.", "The hull is built from a list of measured and predicted phases of these elements, in the same method. Most of those were relaxed by a learned potential and then loosely by DFT, which in a few left the potential's cell as it was.", "In our tests the cohesive energies of 22 transition metals missed by 0.4 eV per atom on average, and a compound carries its elements' errors in proportion.", "A label such as Br1 counts that element's sites, in the structure's order.", "Our list of phases has no other structure of this formula, so none was compared.", "r²SCAN+rVV10 puts Cu's and Ag's filled d levels too high, so such a compound's gap is typically 1 to 2 eV too narrow, and can close."], "structure": {"cell": {"a": 7.411, "b": 7.295, "c": 9.369, "beta": 109}, "sites": [["Rb", "2e", 0.2316, 0.25, 0.0559], ["Ag", "2e", 0.7593, 0.25, 0.6921], ["Ba", "2e", 0.2403, 0.25, 0.5601], ["Br", "2e", 0.5654, 0.25, 0.3983], ["Br", "2e", 0.576, 0.25, 0.8854], ["Br", "4f", 0.0254, 0.513, 0.733]], "relaxed_in": "r²SCAN+rVV10", "before_relaxation": {"source": "a calculated one from the Alexandria database", "space_group": "P2_1/m", "cell": {"a": 7.632, "b": 7.609, "c": 9.625, "beta": 108.36}, "sites": [["Rb", "2e", 0.2432, 0.25, 0.0569], ["Ag", "2e", 0.7614, 0.25, 0.6873], ["Ba", "2e", 0.2325, 0.25, 0.5573], ["Br", "2e", 0.554, 0.25, 0.4024], ["Br", "2e", 0.5639, 0.25, 0.8691], ["Br", "4f", 0.0181, 0.5104, 0.7273]]}}, "values": {"formation_energy_eV_per_atom": -1.745, "energy_above_hull_meV_per_atom": 47, "cohesive_energy_eV_per_atom": 3.48, "band_gap_eV": 3.33, "gap_is_direct": false, "least_direct_gap_eV": 3.37, "density_g_per_cm3": 4.51, "volume_Å3_per_atom": 34.21, "magnetic_order": "none", "dimensions_of_bonding": 3, "is_polar": false, "nearest_neighbours_Å": {"Ag–Br": 2.59, "Ba–Br": 3.24, "Rb–Br": 3.35}, "neighbours": {"Rb": "8 Br at 3.35 to 3.89 Å [1 more Br at 4.59 Å]", "Ag": "4 Br (1 at 2.59, 1 at 2.66 and 2 at 2.69 Å) [AgBr₄ tetrahedron, angles 91 to 120°]", "Ba": "8 Br (6 at 3.24 to 3.30 and 2 at 3.89 Å) and 1 Ag at 3.64 Å", "Br1": "1 Ag at 2.66 Å, 3 Ba (1 at 3.24 and 2 at 3.89 Å) and 1 Rb at 3.35 Å", "Br2": "1 Ag at 2.59 Å, 1 Ba at 3.25 Å and 3 Rb (1 at 3.42 and 2 at 3.89 Å)", "Br3": "1 Ag at 2.69 Å, 2 Ba at 3.24 and 3.30 Å and 2 Rb at 3.49 and 3.60 Å"}, "lowest_mixture_of_other_formulas": [{"formula": "BaBr2", "space_group": "Pnma", "share_of_atoms": 0.429, "formation_energy_eV_per_atom": -2.556, "structure_is_from": "the Materials Project"}, {"formula": "Rb2AgBr3", "space_group": "Pnma", "share_of_atoms": 0.429, "formation_energy_eV_per_atom": -1.481, "structure_is_from": "the Materials Project"}, {"formula": "AgBr", "space_group": "Fm-3m", "share_of_atoms": 0.143, "formation_energy_eV_per_atom": -0.436, "structure_is_from": "the Materials Project"}], "energy_above_that_mixture_meV_per_atom": 47}, "notes_on_the_results": {"notes": ["Through its 4 Br, Ag shares edges with 4 Ba. Through its 8 Br, Ba shares edges with 4 Ag and 4 Ba, and corners with 2 Ba. That count leaves out Rb.", "The formation energy is relative to bcc Rb, fcc Ag, bcc Ba and solid Br₂.", "No moments survive from a start with parallel spins.", "The band gap is indirect, from the zone-boundary point k = (0.5, 0, 0) to Γ. The least direct gap lies at Γ. Here k is in the reciprocal axes of the conventional cell."], "on_the_method": {"known_error": "On compounds with a large volume per atom in our tests, it missed measured formation enthalpies by 0.06 eV per atom and volumes by 1.7% on average. Its competing phases and elements may have used any of our builds. Put on one zero, their energies agreed within 0.13 meV per atom in nine of ten, but about one magnetic run in fifty ended in another state."}}, "run_times": {"relaxation_and_ground_state": ["The learned potential PET-MAD, first guess at the structure, which DFT may not use (14 atoms): 9 s on 4 vCPUs (AMD EPYC).", "r²SCAN+rVV10 single point, 2 runs (14 atoms): 8 s (3×3×3 k-mesh, spin-polarised) and 11 s (90 k-points) on 16 vCPUs (Intel Xeon).", "r²SCAN+rVV10 relaxation (14 atoms, 3×3×3 k-mesh, 7 steps): 11 s on 16 vCPUs (Intel Xeon).", "r²SCAN+rVV10 single point with band energies, 2 runs (14 atoms, 24 k-points): 9 s (bands at 26 k-points) and 38 s (bands at 76 k-points) on 16 vCPUs (Intel Xeon).", "Together these used 21 vCPU-minutes."]}}